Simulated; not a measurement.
{"formula": "Ba2MgIrO6", "space_group": "Fm-3m", "property": "orbital make-up of the electronic states", "method": {"name": "r²SCAN, with Löwdin's projections of the states", "program": "our DFT code", "known_error": "In our tests on 61 crystals, our DFT code and VASP agreed within 0.05 eV on a centre and 1 point on a share nine times in ten, but another choice of orbitals often changes a share by 10 to 60% of itself, and typically moves a centre by 0.1 eV, or by 0.3 for an early metal's d and 0.7 for a metal's p."}, "notes": ["Our DFT code projects the states on free atoms' orbitals, made orthogonal by Löwdin's method, and our own script averages over energy, so counts and shares are approximate.", "A shell's centre is the mean energy of the middle 80% of its filled states, over all its element's atoms, and its marks are the means around their 10% and 90% points. Its count includes its share of the bonds, so a formally empty shell has one too.", "What a shell has below the lowest energy that is counted, as in the 2s bands of N, O and F, is left out, so its count can be short.", "Energies are from the valence-band top, and states are counted down to −12 eV, or −17 for Ba 5p. A shell may have gaps between its marks, so its centre is a mean and needn't be a level. Weight in a distant band can pull a mark far out, and the centre too.", "The shares of the highest filled and the lowest empty state are means over any states that are degenerate with them. Those within 0.3 eV can differ, since a flatter band nearby can outweigh that state.", "The rest of the states lies in shells that aren't named, such as most elements' outer s, or in no orbital, as between the atoms. Most metals' empty p shells aren't projected on, so their neighbours' counts and shares take in part of that weight.", "The empty d shell of Ba is projected on for the shares, and not for the counts.", "The d shell of Ba is wide enough to take in part of the neighbours' states, so its weight in the filled states can be too high.", "These states are calculated without spin–orbit coupling, which would split Ba 5p and Ir 5d.", "The remaining notes are on the crystal's structure and ground state.", "The magnetic orders were compared without spin–orbit coupling, which is strong on Ir, and can change which is lowest.", "r²SCAN can choose the wrong magnetic order, or give one to a crystal that really has none."], "caution": "The crystal's structure or ground state is in some doubt; see the notes after the results.", "structure": {"cell": {"a": 8.08}, "sites": [["Ba", "8c", 0.25, 0.25, 0.25], ["Mg", "4a", 0, 0, 0], ["Ir", "4b", 0.5, 0.5, 0.5], ["O", "24e", 0.26, 0, 0]], "relaxed_in": "r²SCAN", "starting_structure": "a calculated one from the Alexandria database"}, "values": {"filled_shells": {"Ba 5p": {"electrons_per_atom": 5.9, "centre_eV": -10.91, "lower_mark_eV": -11.3, "upper_mark_eV": -9.4}, "Ir 5d": {"electrons_per_atom": 6.1, "centre_eV": -5.12, "lower_mark_eV": -6.6, "upper_mark_eV": -0.5}, "O 2p": {"electrons_per_atom": 5.1, "centre_eV": -2.79, "lower_mark_eV": -6.1, "upper_mark_eV": -0.9}}, "shares_within_0.3_eV_of_the_valence_band_top_percent": {"O 2p": 61, "Ir 5d": 33, "Ba 5d": 3, "the rest": 3}, "shares_within_0.3_eV_of_the_conduction_band_bottom_percent": {"Ir 5d": 48, "O 2p": 43, "Ba 5d": 5, "the rest": 4}, "shares_of_the_highest_filled_state_percent": {"O 2p": 62, "Ir 5d": 34, "Ba 5d": 2, "the rest": 2}, "shares_of_the_lowest_empty_state_percent": {"Ir 5d": 51, "O 2p": 37, "Ba 5d": 7, "the rest": 5}}, "ground_state": {"method": "r²SCAN", "program": "our DFT code", "energy_above_hull_meV_per_atom": 0, "magnetic_order": "antiferromagnetic"}, "notes_on_the_results": {"notes": ["The highest energy at which Ba 5p holds most of the states is −10.58 eV, and the next band begins 3.40 eV above that.", "The remaining notes are on the crystal's structure and ground state.", "Without a U, the gap in r²SCAN of a compound with moments on an open d shell can be several times too narrow."]}, "run_times": {"this_property": ["Our DFT code, r²SCAN single point with density of states, 2 runs (20 atoms, 100 k-points, 700-point k-mesh for the density of states, spin-polarised): 29 to 41 s each on 16 vCPUs (AMD EPYC).", "Of these, the runs added for the analysis of the shells (methods run: r²SCAN) used 11 vCPU-minutes.", "Of these, the runs added for the analysis of the band edges (methods run: r²SCAN) used 7.7 vCPU-minutes.", "A calculation may also rest on runs that weren't added for it."]}}